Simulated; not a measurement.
{"formula": "LiPdIO6", "space_group": "P-31c", "property": "band gap", "method": {"name": "HSE06, without phonons or spin–orbit coupling, but for the values that name the coupling", "program": "dft", "known_error": "We have no test on such crystals, and in our tests on nine compounds of Pd, Pt or Ir without moments, none an oxide, fluoride or chloride, HSE06 missed the measured gap by 0.3 eV on average, either way."}, "notes": ["If this gap lies between the filled and the empty d levels of Pd, excitations within that shell can absorb light far below it.", "HSE06's band edges were sought on its k-mesh, at points where the ground state's bands lie at or near their edges, and where its own levels pointed to a narrower gap. So a place that symmetry doesn't fix is usually taken from those bands, and is only rough.", "The change that spin–orbit coupling makes to the gap is from HSE06 made self-consistent with it.", "Coordinates of k are in the reciprocal axes of the conventional cell."], "values": {"band_gap_eV": 3.39, "gap_type": "indirect, but nearly direct", "valence_top_at": "near k = (0.54, −0.25, 0.4)", "conduction_bottom_at": "near k = (0.25, 0.25, 0.33)", "least_direct_gap_eV": 3.41, "least_direct_gap_at": "near k = (0.25, 0.25, 0.5)", "band_gap_with_spin_orbit_eV": 3.39, "least_direct_gap_with_spin_orbit_eV": 3.42}, "structure": {"cell": {"a": 5.088, "c": 9.332}, "sites": [["Li", "2b", 0, 0, 0], ["Pd", "2c", "1/3", "2/3", 0.25], ["I", "2d", "2/3", "1/3", 0.25], ["O", "12i", 0.0146, 0.3667, 0.6368]], "relaxed_in": "r²SCAN", "starting_structure": "a calculated one from the Alexandria database"}, "ground_state": {"method": "r²SCAN", "program": "dft", "energy_above_hull_meV_per_atom": 13, "band_gap_eV": 2.06, "band_gap_with_spin_orbit_eV": 2.07, "magnetic_order": "none"}, "notes_on_the_results": {"notes": ["At their nearest, the two edges' k-points lie 0.19 Å⁻¹ apart."]}, "run_times": {"this_property": ["HSE06 single point with band energies, 2 runs (18 atoms): 13 s (32 k-points, bands at 2 k-points) and 29 s (48 k-points, bands at 4 k-points) on 16 vCPUs.", "HSE06+SOC single point with band energies (18 atoms, 32 k-points, bands at 2 k-points): 3.1 min on 16 vCPUs (Intel Xeon).", "Together these used 62 vCPU-minutes."]}}